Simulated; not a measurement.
{"formula": "Rb4Ge(P2Se6)2", "space_group": "Pca2_1", "property": "relaxed structure and ground state", "method": {"name": "vdW-DF2", "program": "VASP 6.6.1", "in_general": "The crystal is relaxed with density functional theory in VASP, a plane-wave PAW code, using vdW-DF2, a nonlocal van der Waals functional, with spin. DFT starts from a learned potential's guess (PET-MAD or PET-OMat) where that lies near the starting structure, and from the starting structure too where the guess goes far. A few collinear magnetic orders are tried wherever a moment survives, and the relaxation keeps the starting symmetry unless such an order lowers it. All this is at 0 K, for perfectly ordered crystals, without zero-point energy, spin–orbit coupling or a Hubbard U. VASP gives the energies, forces and stresses, and our own optimiser moves the atoms and the cell, with the stress corrected for the finite cutoff."}, "values": {"volume_Å3_per_atom": 33.16, "density_g_per_cm3": 3.54, "formation_energy_eV_per_atom": -0.541, "band_gap_eV": 0.91, "least_direct_gap_eV": 0.91, "magnetic_order": "none"}, "structure": {"cell": {"a": 14.672, "b": 7.513, "c": 25.267}, "sites": [["Rb", "4a", 0.0237, 0.1974, 0], ["Rb", "4a", 0.1235, 0.3187, 0.4011], ["Rb", "4a", 0.158, 0.6853, 0.1297], ["Rb", "4a", 0.1773, 0.6732, 0.7764], ["Ge", "4a", 0.0853, 0.1414, 0.6936], ["P", "4a", 0.0508, 0.7569, 0.3064], ["P", "4a", 0.0966, 0.1844, 0.8437], ["P", "4a", 0.1129, 0.3652, 0.5623], ["P", "4a", 0.2193, 0.1284, 0.5736], ["Se", "4a", 0.0111, 0.7231, 0.0199], ["Se", "4a", 0.0563, 0.9719, 0.2359], ["Se", "4a", 0.0616, 0.4869, 0.2705], ["Se", "4a", 0.0744, 0.4443, 0.652], ["Se", "4a", 0.0924, 0.9242, 0.8833], ["Se", "4a", 0.1231, 0.9188, 0.6252], ["Se", "4a", 0.1348, 0.419, 0.8916], ["Se", "4a", 0.1517, 0.8261, 0.3671], ["Se", "4a", 0.1644, 0.2089, 0.124], ["Se", "4a", 0.1884, 0.5913, 0.5265], ["Se", "4a", 0.1977, 0.1766, 0.7665], ["Se", "4a", 0.2495, 0.0173, 0.4953]], "relaxed_in": "vdW-DF2", "starting_structure": "a measured one from the Crystallography Open Database", "before_relaxation": {"space_group": "Pca2_1", "cell": {"a": 14.188, "b": 7.357, "c": 24.291}, "sites": [["Rb", "4a", 0.0294, 0.2111, 0], ["Rb", "4a", 0.1237, 0.3074, 0.3995], ["Rb", "4a", 0.1662, 0.6952, 0.1264], ["Rb", "4a", 0.1766, 0.6883, 0.7736], ["Ge", "4a", 0.08, 0.1574, 0.6939], ["P", "4a", 0.0488, 0.7488, 0.3057], ["P", "4a", 0.096, 0.1982, 0.841], ["P", "4a", 0.108, 0.3542, 0.5614], ["P", "4a", 0.2109, 0.1284, 0.5774], ["Se", "4a", 0.0144, 0.7388, 0.0187], ["Se", "4a", 0.0558, 0.9624, 0.2372], ["Se", "4a", 0.0603, 0.4869, 0.2678], ["Se", "4a", 0.0669, 0.4436, 0.649], ["Se", "4a", 0.0948, 0.941, 0.881], ["Se", "4a", 0.1139, 0.9334, 0.6271], ["Se", "4a", 0.1322, 0.4314, 0.8887], ["Se", "4a", 0.1488, 0.8162, 0.3677], ["Se", "4a", 0.1784, 0.2152, 0.1311], ["Se", "4a", 0.1843, 0.5721, 0.5247], ["Se", "4a", 0.1934, 0.1947, 0.7644], ["Se", "4a", 0.2451, 0.0124, 0.5003]]}}, "measured": ["The calculation began from the structure of COD 4119042 (Morris et al., Journal of the American Chemical Society, 2012, doi:10.1021/ja309386e)."], "notes_on_the_results": {"notes": ["Relaxed Rb₄Ge(P₂Se₆)₂: space group Pca2_1, 84 atoms in the primitive cell, 33.16 Å³ per atom, 3.54 g/cm³", "Neighbours: Rb1 has 10 Se at 3.56 to 4.32 Å [1 more Se at 4.91 Å]. Rb2 has 9 Se at 3.61 to 4.28 Å [1 more Se at 4.42 Å]. Rb3 has 8 Se at 3.52 to 4.11 Å and 1 Ge at 4.13 Å [2 more Se at 4.36 to 4.43 Å]. Rb4 has 8 Se at 3.52 to 4.08 Å [1 more Se at 4.32 Å]. Ge has 4 Se (1 at 2.47, 2 at 2.49 and 1 at 2.51 Å) [GeSe₄ tetrahedron, angles 105 to 116°]. P1, P2 and P3 have 3 Se at 2.19 to 2.45 Å and 1 P at 2.38 to 2.40 Å. P4 has 3 Se (1 at 2.19, 1 at 2.21 and 1 at 2.48 Å) and 1 P at 2.38 Å. Se1 and Se8 have 1 P at 2.19 to 2.21 Å and 4 Rb at 3.52 to 4.23 Å. Se2 has 1 P at 2.41 Å, 1 Ge at 2.49 Å (P–Se–Ge 93°) and 1 Rb at 3.75 Å. Se3 has 1 P at 2.23 Å and 4 Rb at 3.65 to 4.11 Å. Se4, Se6 and Se11 have 1 P at 2.41 to 2.48 Å, 1 Ge at 2.47 to 2.51 Å (P–Se–Ge 94 to 101°) and 2 Rb at 3.59 to 3.92 Å. Se5, Se9 and Se10 have 1 P at 2.20 to 2.22 Å and 3 Rb at 3.52 to 3.94 Å. Se7 has 1 P at 2.21 Å and 4 Rb (3 at 3.54 to 3.63 and 1 at 4.28 Å). Se12 has 1 P at 2.19 Å and 2 Rb at 3.59 and 3.77 Å. The shortest Rb–P distance is 4.04 Å.", "DFT ends in this structure both from the starting structure and from a learned potential's guess.", "Formation energy: −0.541 eV per atom, from bcc Rb (space group Im-3m), Ge (space group Fd-3m), black P (space group Cmce; measured enthalpies usually start from red P or else from white P, which lies higher) and trigonal Se (space group P3_121).", "Magnetism: no moments survive from a start with parallel spins.", "Band gap (vdW-DF2): 0.91 eV, direct, at a point near k = (0, 0.08, 0). Here k is in the reciprocal axes of the conventional cell."]}, "run_times": {"this_calculation": ["The learned potential PET-MAD, first guess at the structure, which DFT may not use (84 atoms): 20 s on 4 vCPUs (AMD EPYC).", "VASP, vdW-DF2 single point, 3 runs (84 atoms): from 18 min (4 k-points, spin-polarised, light settings) to 3.0 h (8 k-points) on 32 vCPUs (AMD EPYC), summing to 4.1 h.", "The learned potential PET-OMat, finite-difference Hessian to precondition DFT's relaxation, 4 runs (84 atoms): 25 to 39 s each on 4 vCPUs, summing to 2.1 min.", "VASP, vdW-DF2 relaxation, 4 runs (84 atoms): from 82 min (4 k-points, 3 steps) to 7.0 h (4 k-points, 7 steps) on 32 vCPUs, summing to 16 h.", "VASP, vdW-DF2 relaxation, with its SCF unconverged (84 atoms, 4 k-points): 3.4 h on 32 vCPUs (AMD EPYC).", "VASP, check of an input that wasn't run, unfinished: 3 s on 32 vCPUs (AMD EPYC).", "VASP, vdW-DF2 single point with band energies (84 atoms, 8 k-points, bands at 61 k-points): 3.4 h on 32 vCPUs (AMD EPYC).", "Together these used 862 vCPU-hours."]}}